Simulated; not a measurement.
{"formula": "La5AsTe5", "space_group": "C2/m", "property": "relaxed structure and formation energy", "method": {"name": "r²SCAN+rVV10", "program": "dft"}, "notes": ["A learned potential took the relaxation's first steps, and DFT finished it. No distortion of lower symmetry was looked for, except any that an order of spins or orbitals brings, so the crystal may be unstable against one.", "The values with spin–orbit coupling rest on a further run, with no atom moved. All the others leave it out.", "The hull is built from a list of measured and predicted phases of these elements, in the same method. Most of those were relaxed by a learned potential and then loosely by DFT, which in a few left the potential's cell as it was.", "The states at the Fermi level are averaged over about 0.1 eV.", "A label such as La1 counts that element's sites, in the structure's order.", "The formation energy is relative to double hcp La, grey As and trigonal Te.", "Our list of phases has no other structure of this formula, so none was compared."], "structure": {"cell": {"a": 14.337, "b": 6.398, "c": 9, "beta": 108.57}, "sites": [["La", "2a", 0, 0, 0], ["La", "4i", 0.3415, 0, 0.6775], ["La", "4i", 0.3424, 0, 0.1629], ["As", "2b", 0, 0.5, 0], ["Te", "2d", 0, 0.5, 0.5], ["Te", "4i", 0.1696, 0, 0.3358], ["Te", "4i", 0.1646, 0, 0.827]], "relaxed_in": "r²SCAN+rVV10", "before_relaxation": {"source": "a guess, made by putting other elements into a known structure and scaling its cell", "space_group": "C2/m", "cell": {"a": 14.47, "b": 6.485, "c": 9.152, "beta": 108.44}, "sites": [["La", "2a", 0, 0, 0], ["La", "4i", 0.3361, 0, 0.667], ["La", "4i", 0.3375, 0, 0.1702], ["As", "2b", 0, 0.5, 0], ["Te", "2d", 0, 0.5, 0.5], ["Te", "4i", 0.1661, 0, 0.3351], ["Te", "4i", 0.1675, 0, 0.8328]]}}, "values": {"formation_energy_eV_per_atom": -1.847, "energy_above_hull_meV_per_atom": 39, "cohesive_energy_eV_per_atom": 5.19, "band_gap_eV": 0.0, "states_at_fermi_level_per_eV_per_atom": 0.39, "unenhanced_sommerfeld_coefficient_mJ_per_K2_per_mol_of_atoms": 0.92, "density_g_per_cm3": 5.97, "volume_Å3_per_atom": 35.58, "magnetic_order": "none", "formation_energy_with_spin_orbit_eV_per_atom": -1.842, "band_gap_with_spin_orbit_eV": 0.0, "states_at_fermi_level_with_spin_orbit_per_eV_per_atom": 0.39, "dimensions_of_bonding": 3, "is_polar": false, "nearest_neighbours_Å": {"La–As": 3.06, "La–Te": 3.15}, "neighbours": {"La1": "2 As at 3.20 Å and 4 Te (2 at 3.21 and 2 at 3.22 Å) [LaAs₂Te₄ octahedron]", "La2 and La3": "1 As at 3.06 Å and 5 Te at 3.15 to 3.32 Å [LaAsTe₅ octahedron, angles 86 to 93°]", "As": "6 La (4 at 3.06 and 2 at 3.20 Å)", "Te1": "4 La (2 at 3.15 and 2 at 3.17 Å)", "Te2 and Te3": "5 La at 3.20 to 3.32 Å"}, "lowest_mixture_of_other_formulas": [{"formula": "La3AsTe2", "space_group": "C2/m", "share_of_atoms": 0.545, "formation_energy_eV_per_atom": -1.887, "structure_is_from": "Alexandria"}, {"formula": "La2Te3", "space_group": "Pnma", "share_of_atoms": 0.455, "formation_energy_eV_per_atom": -1.885, "structure_is_by_analogy": true}], "energy_above_that_mixture_meV_per_atom": 39}, "notes_on_the_results": {"notes": ["Through its 2 As and 4 Te, La1 shares edges with 10 La, and corners with 6 La (La–As/Te–La 176 to 180°). Through its 1 As and 5 Te, La2 shares edges with 9 La, and corners with 6 La (La–As/Te–La 174 to 180°). Through its 1 As and 5 Te, La3 shares edges with 10 La, and corners with 4 La (La–As/Te–La 174 to 180°).", "No lower state came from starting with parallel spins."], "on_the_method": {"known_error": "On compounds with a large volume per atom in our tests, it missed measured formation enthalpies by 0.06 eV per atom and volumes by 1.7% on average. Its competing phases and elements may have used any of our builds. Put on one zero, their energies agreed within 0.13 meV per atom in nine of ten, but about one magnetic run in fifty ended in another state."}}, "run_times": {"relaxation_and_ground_state": ["The learned potential PET-MAD, first guess at the structure, which DFT may not use (11 atoms): 12 s on 4 vCPUs (AMD EPYC).", "r²SCAN+rVV10 single point (11 atoms, 30 k-points, spin-polarised): 24 s on 4 vCPUs (AMD EPYC).", "r²SCAN+rVV10 single point, 3 runs (11 atoms, 100 k-points, light settings): from 8 s to 14 s (spin-polarised) on 16 vCPUs (AMD EPYC), summing to 34 s.", "r²SCAN+rVV10 relaxation, 2 runs (11 atoms): 24 s (108 k-points, 5 steps) and 26 s (240 k-points, 4 steps) on 16 vCPUs (AMD EPYC).", "r²SCAN+rVV10 single point with band energies (11 atoms, 135 k-points, bands at 164 k-points): 13 s on 16 vCPUs (AMD EPYC).", "r²SCAN+rVV10 single point with density of states (11 atoms, 50 k-points, 400-point k-mesh for the density of states): 18 s on 16 vCPUs (AMD EPYC).", "r²SCAN+rVV10+SOC single point with density of states (11 atoms, 50 k-points, 400-point k-mesh for the density of states): 60 s on 16 vCPUs (AMD EPYC).", "Together these used 49 vCPU-minutes."]}}